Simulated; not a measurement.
{"material": "amorphous Sr₀.₉Al₀.₁O₁.₀₅ on InP", "family": "amorphous insulators on silicon, germanium and other cubic channels", "design": {"channel": "InP", "host": "Sr", "guest": "Al", "share": 0.1, "nitrogen": 0}, "what": "one periodic stack of amorphous Sr₀.₉Al₀.₁O₁.₀₅ and InP(001), with two interfaces", "formula": "Al6In48Sr58O79P40", "method": "A stack is periodic, with two abrupt interfaces on InP(001), and has no native oxide, interlayer, hydrogen or fixed charge. Both of the channel's faces end in In. The insulator has just enough extra anions to take the electrons of the faces' cut bonds. The insulator was melted and quenched between the faces by the learned potential PET-MAD, with every mass set to 25 u, under restraints that keep the channel whole, its back bonds free of anions, the anions apart and the film unpolarised. Then r²SCAN relaxed it for up to about eight steps at one k-point, with the channel's inner planes held, and lined up the two sides by the potentials at their atoms. The insulator's edges are medians over 6 cells of the glass alone, which PET-MAD quenched and r²SCAN relaxed. They are from PBE0 with 1/ε∞ of exact exchange, in one snapshot of PET-MAD's zero-point and 300 K vibrations. The channel's edges are HSE06's at r²SCAN's lattice, with the valence edge raised as spin–orbit coupling raises r²SCAN's. The code is our DFT code, but for the channel's lattice and spin–orbit shift and the glass's ε∞, which are VASP's.", "check_against_measurements": {"summary": "This method failed its check, against internal photoemission from one group on 12 channels and photoemission from seven groups on silicon. Between channels, a change in the insulator's conduction edge over the channel's valence edge was 0.68 eV off (root mean square), where 0.5 was allowed and predicting no change gives 0.70. A change of insulator was 0.69 eV off for electrons, against 0.64, and 0.87 for holes, against 0.92. Without silica, both were about twice as far off as predicting no change. Against internal photoemission, the conduction edges of insulators other than silica lay 0.5 eV too low on silicon, on average, and 0.5 eV too high on germanium. Barriers for holes were 0.7 eV too high on average, and Al₂O₃'s and HfO₂'s on silicon 0.9 to 2.3 eV too high. Nine of the alloy channels weren't compared, SiGe among them. The channel's gap, which the barrier for electrons subtracts, is unchecked, as are the density, the permittivity and the bonds.", "properties": {}}, "caveats": ["The potential feels no long-range field, and it sets where the ions near the interface end up, and so the interface's dipole. Melting eight pairs again in r²SCAN moved their mean barriers by up to 0.7 eV, and the standard errors leave that out.", "A stack has a gap if r²SCAN gives it over 0.3 eV at its one k-point. The others are averaged in, and the mean is unsound if they are the majority.", "By our own rule, a cell is partly crystallised if its cations' strongest Bragg peak is over half a perfect crystal's. Glassy ones have 0.15 to 0.4 of it, and some lie between.", "The hybrid's gaps of these glasses can miss those of real films by about 2 eV either way. Silica's is 9.9 eV against a measured 8.9 (Afanas'ev and Stesmans, 2000)."], "this_stack": {"electron_barrier_ev": 1.662, "hole_barrier_ev": 1.519, "r2scan_gap_at_one_k_point_ev": 1.516}, "mean_of_all_stacks": {"electron_barrier_ev": 1.925, "hole_barrier_ev": 1.256, "percent_with_a_gap": 100.0}, "partly_crystallised": false, "strongest_bragg_peak_of_the_cations": 0.182, "mean_atom_of_the_channel_faces": {"bonds_to_insulator_anions": 2.312, "bonds_to_insulator_cations": 0.062, "bonds_along_the_face": 0.0, "share_with_under_four_bonds": 0.0}, "largest_force_left_ev_angstrom": 0.087, "quench_ps": 13.8, "structure_from_learned_potential": {"lattice_angstrom": [[11.81, 0.0, 0.0], [0.0, 11.81, 0.0], [0.0, 0.0, 37.632]], "sites_fractional": [["In", 0.9652, 0.9812, 0.3899], ["In", 0.2842, 0.2798, 0.3932], ["In", 0.99, 0.4699, 0.3874], ["In", 0.2559, 0.7712, 0.391], ["In", 0.4931, 0.9814, 0.3969], ["In", 0.7401, 0.2728, 0.384], ["In", 0.5226, 0.5454, 0.4147], ["In", 0.7447, 0.7501, 0.3859], ["P", 0.1374, 0.371, 0.3517], ["P", 0.3848, 0.1264, 0.3566], ["P", 0.1165, 0.8819, 0.3531], ["P", 0.3798, 0.6256, 0.36], ["P", 0.6105, 0.4055, 0.3535], ["P", 0.8634, 0.1257, 0.3521], ["P", 0.6174, 0.8772, 0.3512], ["P", 0.8801, 0.62, 0.3522], ["In", 0.0007, 0.2474, 0.3137], ["In", 0.254, 0.0067, 0.3151], ["In", 0.0004, 0.7491, 0.3131], ["In", 0.2582, 0.5078, 0.3147], ["In", 0.5058, 0.258, 0.3155], ["In", 0.7454, 0.998, 0.3122], ["In", 0.494, 0.7443, 0.3144], ["In", 0.7487, 0.5001, 0.3129], ["P", 0.125, 0.125, 0.2746], ["P", 0.375, 0.375, 0.2746], ["P", 0.125, 0.625, 0.2746], ["P", 0.375, 0.875, 0.2746], ["P", 0.625, 0.125, 0.2746], ["P", 0.875, 0.375, 0.2746], ["P", 0.625, 0.625, 0.2746], ["P", 0.875, 0.875, 0.2746], ["In", 0.0, 0.0, 0.2354], ["In", 0.25, 0.25, 0.2354], ["In", 0.0, 0.5, 0.2354], ["In", 0.25, 0.75, 0.2354], ["In", 0.5, 0.0, 0.2354], ["In", 0.75, 0.25, 0.2354], ["In", 0.5, 0.5, 0.2354], ["In", 0.75, 0.75, 0.2354], ["P", 0.125, 0.375, 0.1961], ["P", 0.375, 0.125, 0.1961], ["P", 0.125, 0.875, 0.1961], ["P", 0.375, 0.625, 0.1961], ["P", 0.625, 0.375, 0.1961], ["P", 0.875, 0.125, 0.1961], ["P", 0.625, 0.875, 0.1961], ["P", 0.875, 0.625, 0.1961], ["In", 0.0, 0.25, 0.1569], ["In", 0.25, 0.0, 0.1569], ["In", 0.0, 0.75, 0.1569], ["In", 0.25, 0.5, 0.1569], ["In", 0.5, 0.25, 0.1569], ["In", 0.75, 0.0, 0.1569], ["In", 0.5, 0.75, 0.1569], ["In", 0.75, 0.5, 0.1569], ["P", 0.125, 0.125, 0.1177], ["P", 0.375, 0.375, 0.1177], ["P", 0.125, 0.625, 0.1177], ["P", 0.375, 0.875, 0.1177], ["P", 0.625, 0.125, 0.1177], ["P", 0.875, 0.375, 0.1177], ["P", 0.625, 0.625, 0.1177], ["P", 0.875, 0.875, 0.1177], ["In", 0.0072, 0.995, 0.0771], ["In", 0.247, 0.2493, 0.0769], ["In", 0.0071, 0.4953, 0.078], ["In", 0.2488, 0.7506, 0.0774], ["In", 0.4983, 0.0012, 0.0791], ["In", 0.7433, 0.258, 0.0789], ["In", 0.5014, 0.4955, 0.0791], ["In", 0.7498, 0.7547, 0.0793], ["P", 0.1348, 0.3793, 0.035], ["P", 0.3606, 0.1053, 0.0392], ["P", 0.1374, 0.8777, 0.033], ["P", 0.3727, 0.6145, 0.0403], ["P", 0.6081, 0.3651, 0.0377], ["P", 0.8856, 0.1412, 0.0426], ["P", 0.6305, 0.8841, 0.0387], ["P", 0.8813, 0.6312, 0.0418], ["In", 0.9766, 0.284, 0.999], ["In", 0.3121, 0.9585, 0.9868], ["In", 0.0351, 0.7178, 0.0019], ["In", 0.2699, 0.4977, 0.9918], ["In", 0.4757, 0.2077, 0.9939], ["In", 0.7368, 0.0486, 0.0069], ["In", 0.5071, 0.7379, 0.0073], ["In", 0.7377, 0.5105, 0.0113], ["Al", 0.3932, 0.4074, 0.9249], ["Sr", 0.572, 0.6631, 0.592], ["O", 0.854, 0.8609, 0.4133], ["Sr", 0.5911, 0.07, 0.6323], ["O", 0.7384, 0.04, 0.6781], ["O", 0.5117, 0.6159, 0.6687], ["O", 0.2059, 0.9728, 0.9415], ["Sr", 0.2752, 0.2612, 0.5022], ["Sr", 0.6254, 0.7187, 0.4857], ["Sr", 0.9836, 0.4648, 0.7727], ["O", 0.1635, 0.5021, 0.6183], ["Sr", 0.4973, 0.3957, 0.6779], ["O", 0.7167, 0.3811, 0.6828], ["Sr", 0.0285, 0.7871, 0.6897], ["O", 0.2941, 0.0157, 0.4978], ["O", 0.7725, 0.4722, 0.8948], ["O", 0.6173, 0.8624, 0.6123], ["Al", 0.7064, 0.93, 0.7092], ["Sr", 0.2406, 0.1898, 0.9397], ["Al", 0.8587, 0.37, 0.7001], ["Sr", 0.5018, 0.4362, 0.5111], ["O", 0.5501, 0.7973, 0.7948], ["O", 0.9597, 0.7524, 0.953], ["O", 0.032, 0.5354, 0.4361], ["Sr", 0.6319, 0.0443, 0.926], ["Sr", 0.9591, 0.5523, 0.6231], ["O", 0.8044, 0.9818, 0.9613], ["O", 0.5639, 0.8846, 0.7132], ["O", 0.6135, 0.5895, 0.5336], ["Sr", 0.1242, 0.372, 0.6694], ["O", 0.1965, 0.2437, 0.4393], ["Sr", 0.7856, 0.4932, 0.5461], ["Sr", 0.9899, 0.7387, 0.4467], ["Sr", 0.5159, 0.0691, 0.4978], ["Sr", 0.6804, 0.2062, 0.721], ["Sr", 0.6331, 0.4402, 0.7727], ["O", 0.368, 0.7445, 0.8816], ["O", 0.4419, 0.6266, 0.4583], ["O", 0.8058, 0.8185, 0.7027], ["Sr", 0.4335, 0.6476, 0.8263], ["O", 0.6304, 0.3888, 0.8381], ["O", 0.8773, 0.3504, 0.4102], ["O", 0.4047, 0.2941, 0.5548], ["Sr", 0.9974, 0.2437, 0.4582], ["Sr", 0.7285, 0.6049, 0.6792], ["O", 0.5612, 0.9459, 0.4455], ["Al", 0.5373, 0.2507, 0.572], ["Sr", 0.5095, 0.2354, 0.8653], ["Sr", 0.1606, 0.8135, 0.608], ["O", 0.3992, 0.8129, 0.9697], ["O", 0.4517, 0.5375, 0.7752], ["Sr", 0.8347, 0.2089, 0.5358], ["O", 0.4075, 0.0218, 0.6426], ["Al", 0.5287, 0.3016, 0.4388], ["Sr", 0.0881, 0.3468, 0.574], ["Sr", 0.125, 0.0062, 0.5359], ["Sr", 0.9054, 0.5882, 0.8522], ["O", 0.001, 0.0444, 0.4396], ["Sr", 0.7592, 0.7875, 0.9587], ["O", 0.5119, 0.0251, 0.863], ["O", 0.6413, 0.1694, 0.9798], ["O", 0.533, 0.4352, 0.9082], ["O", 0.1948, 0.7377, 0.4418], ["O", 0.3024, 0.4325, 0.6927], ["O", 0.1759, 0.4294, 0.7915], ["Sr", 0.9608, 0.5364, 0.9381], ["Sr", 0.4577, 0.8302, 0.6581], ["Sr", 0.5007, 0.6819, 0.735], ["O", 0.233, 0.8014, 0.6717], ["O", 0.6269, 0.1999, 0.4207], ["O", 0.5427, 0.0982, 0.5682], ["O", 0.4644, 0.252, 0.4769], ["O", 0.2166, 0.0, 0.5923], ["Sr", 0.6942, 0.3392, 0.9429], ["O", 0.9569, 0.4054, 0.834], ["Sr", 0.2155, 0.0205, 0.6611], ["O", 0.2335, 0.4734, 0.5075], ["O", 0.8337, 0.3262, 0.7452], ["Sr", 0.7704, 0.7484, 0.7667], ["Sr", 0.9683, 0.136, 0.6254], ["O", 0.0451, 0.1927, 0.9583], ["Sr", 0.0091, 0.9892, 0.9602], ["O", 0.6008, 0.6245, 0.8642], ["O", 0.8571, 0.4066, 0.9797], ["O", 0.6548, 0.3245, 0.5553], ["Sr", 0.5054, 0.6608, 0.9232], ["Sr", 0.9402, 0.7442, 0.5505], ["Sr", 0.8233, 0.8826, 0.6353], ["O", 0.9082, 0.645, 0.7938], ["O", 0.904, 0.3045, 0.5922], ["O", 0.3586, 0.7206, 0.5983], ["O", 0.6774, 0.6032, 0.7393], ["O", 0.9309, 0.2531, 0.6808], ["O", 0.0185, 0.9848, 0.6758], ["Sr", 0.3695, 0.8241, 0.4741], ["Sr", 0.3275, 0.1781, 0.6039], ["O", 0.8745, 0.3705, 0.4973], ["Sr", 0.209, 0.0382, 0.4405], ["O", 0.3347, 0.5368, 0.9398], ["O", 0.1276, 0.7883, 0.5438], ["O", 0.0763, 0.5693, 0.8878], ["O", 0.342, 0.9073, 0.4131], ["Sr", 0.6914, 0.9517, 0.5531], ["O", 0.0788, 0.2093, 0.5228], ["Sr", 0.2042, 0.6882, 0.9185], ["Sr", 0.5402, 0.9737, 0.7712], ["O", 0.0008, 0.5522, 0.5598], ["O", 0.4189, 0.0806, 0.9552], ["O", 0.3804, 0.3371, 0.9678], ["O", 0.126, 0.5914, 0.9759], ["O", 0.9759, 0.7487, 0.6299], ["O", 0.4134, 0.3787, 0.4154], ["Sr", 0.3862, 0.9285, 0.9061], ["O", 0.5196, 0.2966, 0.7383], ["Sr", 0.7294, 0.358, 0.6189], ["O", 0.7302, 0.0057, 0.7501], ["O", 0.6149, 0.8387, 0.9184], ["O", 0.1539, 0.218, 0.631], ["Sr", 0.302, 0.6031, 0.654], ["O", 0.6725, 0.6452, 0.4228], ["O", 0.8738, 0.9896, 0.5832], ["O", 0.6342, 0.631, 0.982], ["Sr", 0.7467, 0.0311, 0.4433], ["Al", 0.6358, 0.4847, 0.8743], ["Sr", 0.2595, 0.5351, 0.4468], ["Sr", 0.8077, 0.2976, 0.854], ["O", 0.7346, 0.0635, 0.5028], ["O", 0.603, 0.4264, 0.4504], ["Sr", 0.2228, 0.6017, 0.5591], ["Sr", 0.1504, 0.413, 0.852], ["Sr", 0.6058, 0.8403, 0.8562], ["Sr", 0.9159, 0.089, 0.7161], ["Sr", 0.3327, 0.3952, 0.7548], ["O", 0.8714, 0.6616, 0.4942], ["O", 0.9375, 0.4946, 0.691], ["O", 0.7499, 0.5596, 0.6111], ["O", 0.5236, 0.857, 0.5227], ["Sr", 0.7933, 0.4893, 0.4513], ["O", 0.3226, 0.3194, 0.8942], ["Sr", 0.4063, 0.9124, 0.5719], ["O", 0.5347, 0.2711, 0.6204], ["O", 0.6852, 0.2117, 0.8962], ["Sr", 0.0266, 0.5024, 0.4998]]}, "structure_after_r2scan": {"lattice_angstrom": [[11.81, 0.0, 0.0], [0.0, 11.81, 0.0], [0.0, 0.0, 37.632]], "sites_fractional": [["In", 0.9614, 0.9716, 0.3906], ["In", 0.279, 0.2778, 0.3934], ["In", 0.9866, 0.4674, 0.3892], ["In", 0.2529, 0.7668, 0.3899], ["In", 0.4937, 0.9798, 0.3962], ["In", 0.7392, 0.2682, 0.3848], ["In", 0.5195, 0.5382, 0.4148], ["In", 0.7436, 0.7429, 0.3868], ["P", 0.1348, 0.372, 0.352], ["P", 0.3833, 0.1256, 0.3568], ["P", 0.1147, 0.8804, 0.3523], ["P", 0.3795, 0.622, 0.3596], ["P", 0.6107, 0.4026, 0.3539], ["P", 0.8642, 0.1223, 0.353], ["P", 0.6195, 0.8739, 0.3515], ["P", 0.8795, 0.6167, 0.3522], ["In", 0.9998, 0.2463, 0.3145], ["In", 0.2535, 0.0059, 0.3154], ["In", 0.9985, 0.747, 0.3133], ["In", 0.257, 0.5068, 0.3149], ["In", 0.5045, 0.2567, 0.316], ["In", 0.7455, 0.9971, 0.3126], ["In", 0.4934, 0.7435, 0.3148], ["In", 0.7479, 0.4985, 0.3132], ["P", 0.125, 0.125, 0.2746], ["P", 0.375, 0.375, 0.2746], ["P", 0.125, 0.625, 0.2746], ["P", 0.375, 0.875, 0.2746], ["P", 0.625, 0.125, 0.2746], ["P", 0.875, 0.375, 0.2746], ["P", 0.625, 0.625, 0.2746], ["P", 0.875, 0.875, 0.2746], ["In", 0.0, 0.0, 0.2354], ["In", 0.25, 0.25, 0.2354], ["In", 0.0, 0.5, 0.2354], ["In", 0.25, 0.75, 0.2354], ["In", 0.5, 0.0, 0.2354], ["In", 0.75, 0.25, 0.2354], ["In", 0.5, 0.5, 0.2354], ["In", 0.75, 0.75, 0.2354], ["P", 0.125, 0.375, 0.1961], ["P", 0.375, 0.125, 0.1961], ["P", 0.125, 0.875, 0.1961], ["P", 0.375, 0.625, 0.1961], ["P", 0.625, 0.375, 0.1961], ["P", 0.875, 0.125, 0.1961], ["P", 0.625, 0.875, 0.1961], ["P", 0.875, 0.625, 0.1961], ["In", 0.0, 0.25, 0.1569], ["In", 0.25, 0.0, 0.1569], ["In", 0.0, 0.75, 0.1569], ["In", 0.25, 0.5, 0.1569], ["In", 0.5, 0.25, 0.1569], ["In", 0.75, 0.0, 0.1569], ["In", 0.5, 0.75, 0.1569], ["In", 0.75, 0.5, 0.1569], ["P", 0.125, 0.125, 0.1177], ["P", 0.375, 0.375, 0.1177], ["P", 0.125, 0.625, 0.1177], ["P", 0.375, 0.875, 0.1177], ["P", 0.625, 0.125, 0.1177], ["P", 0.875, 0.375, 0.1177], ["P", 0.625, 0.625, 0.1177], ["P", 0.875, 0.875, 0.1177], ["In", 0.0092, 0.9932, 0.0773], ["In", 0.2482, 0.2473, 0.0767], ["In", 0.0076, 0.4944, 0.0779], ["In", 0.2497, 0.7496, 0.0773], ["In", 0.4983, 0.0005, 0.0789], ["In", 0.7434, 0.2574, 0.0788], ["In", 0.5027, 0.494, 0.0789], ["In", 0.7512, 0.7527, 0.0794], ["P", 0.135, 0.3774, 0.0349], ["P", 0.3583, 0.1004, 0.0381], ["P", 0.1387, 0.8764, 0.0325], ["P", 0.3727, 0.6127, 0.0402], ["P", 0.6062, 0.3609, 0.0372], ["P", 0.8873, 0.1398, 0.0433], ["P", 0.631, 0.882, 0.0389], ["P", 0.8808, 0.6286, 0.0412], ["In", 0.9772, 0.2787, 0.9989], ["In", 0.3149, 0.9535, 0.9847], ["In", 0.0358, 0.7159, 0.0015], ["In", 0.2707, 0.4943, 0.9918], ["In", 0.476, 0.2012, 0.9932], ["In", 0.741, 0.0439, 0.0075], ["In", 0.5088, 0.7353, 0.0074], ["In", 0.737, 0.5058, 0.0111], ["Al", 0.3915, 0.3992, 0.9249], ["Sr", 0.5593, 0.6409, 0.5954], ["O", 0.8528, 0.8519, 0.4147], ["Sr", 0.5899, 0.0581, 0.6312], ["O", 0.7172, 0.0253, 0.6823], ["O", 0.501, 0.6018, 0.6681], ["O", 0.2082, 0.9674, 0.9398], ["Sr", 0.2684, 0.2491, 0.5014], ["Sr", 0.6209, 0.7043, 0.4876], ["Sr", 0.9712, 0.4478, 0.7745], ["O", 0.1513, 0.4863, 0.6193], ["Sr", 0.4854, 0.3797, 0.6788], ["O", 0.7037, 0.3612, 0.684], ["Sr", 0.0139, 0.7697, 0.6866], ["O", 0.2903, 0.0101, 0.4937], ["O", 0.7695, 0.4565, 0.8949], ["O", 0.5998, 0.8437, 0.6125], ["Al", 0.6861, 0.9151, 0.713], ["Sr", 0.2405, 0.1839, 0.9398], ["Al", 0.8443, 0.3539, 0.7026], ["Sr", 0.4912, 0.4255, 0.5116], ["O", 0.5524, 0.7755, 0.7969], ["O", 0.9621, 0.7505, 0.9522], ["O", 0.027, 0.5351, 0.4376], ["Sr", 0.6315, 0.0356, 0.928], ["Sr", 0.9462, 0.5318, 0.623], ["O", 0.8052, 0.976, 0.9614], ["O", 0.5445, 0.8703, 0.7172], ["O", 0.6049, 0.5756, 0.5352], ["Sr", 0.1137, 0.3564, 0.6711], ["O", 0.1877, 0.238, 0.4384], ["Sr", 0.7744, 0.4744, 0.5472], ["Sr", 0.9887, 0.7372, 0.4517], ["Sr", 0.5065, 0.0597, 0.4983], ["Sr", 0.6651, 0.1902, 0.7242], ["Sr", 0.621, 0.4271, 0.7736], ["O", 0.3661, 0.7352, 0.8822], ["O", 0.4379, 0.6187, 0.458], ["O", 0.7877, 0.8057, 0.7035], ["Sr", 0.4346, 0.6348, 0.8284], ["O", 0.6218, 0.3781, 0.8389], ["O", 0.8759, 0.3456, 0.4114], ["O", 0.3941, 0.2845, 0.5548], ["Sr", 0.9896, 0.2276, 0.4603], ["Sr", 0.7168, 0.587, 0.68], ["O", 0.5558, 0.9418, 0.4453], ["Al", 0.5255, 0.2379, 0.5721], ["Sr", 0.5044, 0.2226, 0.8649], ["Sr", 0.1504, 0.7959, 0.6058], ["O", 0.4018, 0.8075, 0.9689], ["O", 0.4382, 0.527, 0.7769], ["Sr", 0.8224, 0.1944, 0.5398], ["O", 0.3982, 0.0063, 0.6419], ["Al", 0.5251, 0.2944, 0.4388], ["Sr", 0.0849, 0.3291, 0.5758], ["Sr", 0.1292, 0.9894, 0.532], ["Sr", 0.8995, 0.5727, 0.854], ["O", 0.0006, 0.0302, 0.4405], ["Sr", 0.7602, 0.7813, 0.9591], ["O", 0.51, 0.0084, 0.8542], ["O", 0.6425, 0.1623, 0.9805], ["O", 0.5315, 0.4259, 0.9093], ["O", 0.1929, 0.7348, 0.4406], ["O", 0.2907, 0.4217, 0.6931], ["O", 0.1616, 0.4027, 0.7913], ["Sr", 0.9629, 0.5287, 0.9396], ["Sr", 0.4474, 0.8203, 0.6605], ["Sr", 0.4888, 0.6685, 0.7362], ["O", 0.2146, 0.7868, 0.6697], ["O", 0.6235, 0.1933, 0.4202], ["O", 0.5252, 0.0854, 0.5671], ["O", 0.4575, 0.242, 0.4758], ["O", 0.2117, 0.9799, 0.5897], ["Sr", 0.6959, 0.3288, 0.9426], ["O", 0.9515, 0.3901, 0.8362], ["Sr", 0.2005, 0.0035, 0.6587], ["O", 0.2275, 0.4613, 0.5069], ["O", 0.8145, 0.3183, 0.7481], ["Sr", 0.7576, 0.7315, 0.7676], ["Sr", 0.9478, 0.1343, 0.6298], ["O", 0.0441, 0.1882, 0.9577], ["Sr", 0.0102, 0.9829, 0.9592], ["O", 0.6031, 0.6149, 0.8661], ["O", 0.8557, 0.4005, 0.9799], ["O", 0.645, 0.3087, 0.5557], ["Sr", 0.5038, 0.6533, 0.9242], ["Sr", 0.9259, 0.7176, 0.5525], ["Sr", 0.8046, 0.8752, 0.638], ["O", 0.8952, 0.6277, 0.7956], ["O", 0.8988, 0.3056, 0.5948], ["O", 0.3437, 0.7015, 0.5975], ["O", 0.6641, 0.5876, 0.7394], ["O", 0.9194, 0.2344, 0.6859], ["O", 0.9999, 0.9667, 0.6742], ["Sr", 0.3727, 0.8197, 0.4713], ["Sr", 0.3203, 0.1596, 0.6037], ["O", 0.866, 0.3549, 0.4982], ["Sr", 0.2077, 0.0322, 0.4366], ["O", 0.3324, 0.5291, 0.9394], ["O", 0.1082, 0.7746, 0.5415], ["O", 0.074, 0.5587, 0.8886], ["O", 0.3427, 0.9023, 0.4101], ["Sr", 0.675, 0.9405, 0.5544], ["O", 0.0737, 0.1937, 0.5231], ["Sr", 0.2017, 0.681, 0.9184], ["Sr", 0.5298, 0.9589, 0.7797], ["O", 0.9957, 0.5349, 0.5597], ["O", 0.4229, 0.0748, 0.9528], ["O", 0.378, 0.3294, 0.9678], ["O", 0.1269, 0.589, 0.9761], ["O", 0.9569, 0.7385, 0.625], ["O", 0.4114, 0.3727, 0.4149], ["Sr", 0.3895, 0.9206, 0.9026], ["O", 0.5043, 0.2854, 0.7392], ["Sr", 0.7173, 0.34, 0.6203], ["O", 0.7174, 0.9865, 0.7542], ["O", 0.6143, 0.8328, 0.9181], ["O", 0.1443, 0.2013, 0.6316], ["Sr", 0.2909, 0.589, 0.6539], ["O", 0.6689, 0.638, 0.4231], ["O", 0.803, 0.0302, 0.5958], ["O", 0.6341, 0.6276, 0.9819], ["Sr", 0.7421, 0.0203, 0.4446], ["Al", 0.6327, 0.4732, 0.8753], ["Sr", 0.2535, 0.532, 0.4472], ["Sr", 0.7991, 0.2831, 0.8528], ["O", 0.7349, 0.0466, 0.5045], ["O", 0.5982, 0.419, 0.4511], ["Sr", 0.2119, 0.5852, 0.5588], ["Sr", 0.1453, 0.3998, 0.8522], ["Sr", 0.6182, 0.8245, 0.8563], ["Sr", 0.8992, 0.0622, 0.7177], ["Sr", 0.3208, 0.384, 0.7554], ["O", 0.8579, 0.6452, 0.4954], ["O", 0.9224, 0.4771, 0.6907], ["O", 0.738, 0.5402, 0.6118], ["O", 0.514, 0.8484, 0.5215], ["Sr", 0.7886, 0.482, 0.4528], ["O", 0.3216, 0.3106, 0.894], ["Sr", 0.4043, 0.8932, 0.5744], ["O", 0.5227, 0.2559, 0.6202], ["O", 0.6785, 0.1981, 0.896], ["Sr", 0.0186, 0.4844, 0.5001]]}, "definitions": "The barrier for holes is the channel's valence edge less the insulator's, and that for electrons is the insulator's conduction edge less the channel's. By our own rule, the glass's valence edge passes over one filled level for every 20 anions, which in oxides usually puts it 0.2 to 0.7 eV under the highest, and with nitrogen can put it further. Its conduction edge passes over up to as many empty levels that are spread over fewer than ten atoms.", "run_times": ["r²SCAN and HSE06 on the channel's crystal in our DFT code (8 atoms): 28 s on 16 vCPUs (AMD EPYC).", "melt, quench and vibrations of the glass with PET-MAD, 6 runs (113 atoms): 2,340 to 8,472 s each on 4 vCPUs (AMD EPYC).", "r²SCAN relaxation of the glass in our DFT code, 6 runs (113 atoms): 171 to 384 s each on 16 vCPUs (AMD EPYC, Intel Xeon).", "levels of the glass in our DFT code, once with HSE06 and twice with dielectric-dependent PBE0, 6 runs (113 atoms): 332 to 645 s each on 16 vCPUs (AMD EPYC, Intel Xeon).", "melt and quench of the insulator on the channel with PET-MAD, 10 runs (231 atoms): 539 to 2,672 s each on 16 vCPUs (AMD EPYC, Intel Xeon).", "r²SCAN relaxation of the stack in our DFT code, 10 runs (231 atoms): 239 to 479 s each on 16 vCPUs (AMD EPYC, Intel Xeon)."]}